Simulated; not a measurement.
{"material": "amorphous SiO₂/largely crystalline HfO₂ with an oxide layer of B, at 10.9×10¹⁴ cations/cm²", "family": "thinner and thicker dipole layers between amorphous silica and largely crystalline hafnia", "design": {"dopant": "B", "codopant": null, "share": 50, "cations": 12}, "added_cations_1e14_per_cm2": {"B": 10.88}, "method": "Learned potentials made this structure. NEP89 quenched the two films, and PET-MAD relaxed them, and then, with every mass set to 25 u, melted the middle of the stack at 5000 K, held it at 3200 K for 4.5 ps, cooled it to 1400 K in 9 ps and then to 100 K, and relaxed it. r²SCAN at 500 eV (PAW, Γ point, dipole correction) then relaxed it for up to 12 steps, towards 0.12 eV/Å. Atoms tagged 0 stayed where the potentials put them, and those tagged 2 moved as one body. The undoped stacks' and crystalline oxides' values were calculated beforehand in the DFT code, with the same PAW files. A threshold shift is the vacuum step of a blank, which is the same stack with a layer of HfO₂, less this stack's. The blank's layer has as many cations as this one. What HSE06 adds to the blank is taken from a blank with eight. No cell was tested for whether bonds still join the silica to the hafnia.", "check_against_measurements": "At this dose the method failed its check. With La, Al and Y, mean shifts from the blank were 0.37 V off, where predicting no shift gives 0.29, though the three came out in the measured order. From the stack with no layer, which wasn't the check's zero, they were 0.20 V off. The measured values were interpolated or scaled from other doses, and the other elements and quantities are unchecked at this one. No measured shift was compared for B.", "limits": "There is no silicon channel, gate metal or fixed charge, and the layer was put at the interface by hand. The potentials have no explicit long-range electrostatics. PET-MAD's energies favour large dipoles more than r²SCAN's do, so it probably exaggerates differences between layers. The slab's free faces can set its gap. The melt's height is fixed by an assumed volume for each oxide, which the added thickness mostly repeats.", "note": "This is one small glass. Its step scatters from glass to glass by 0.6 to 1.2 V, depending on the layer, so only the mean of many is a prediction. A state's shares are as the DFT code divides it among the atoms, and another division would give other shares.", "zero_of_the_shifts": "The blank only adds HfO₂ to HfO₂, which should shift nothing, yet its vacuum step lies 0.41 ± 0.05 V from that of the stack with no layer, for an unknown cause. So the zero of these shifts is unsure by about that much, and those from the blank were mostly more negative than the measured ones. This layer's mean shift is negative from the blank and positive from the stack with no layer, so the calculation doesn't show which way it moves a threshold.", "threshold_shift_of_all_cells_V": {"mean": -0.184, "standard_error": 0.105, "cells": 127, "mean_from_the_stack_with_no_layer": 0.22}, "r2SCAN": {"vacuum_step_hafnia_less_silica_eV": -0.395, "slab_gap_eV": 4.164, "highest_filled_state_shares": {"Si": 0.0, "O": 0.95, "Hf": 0.05, "B": 0.0}, "lowest_empty_state_shares": {"Si": 0.0, "O": 0.38, "Hf": 0.61, "B": 0.0}, "threshold_shift_V": -2.166, "largest_force_left_eV_per_angstrom": 5.957, "dopants": {"B": {"effective_coordination_number": 2.95, "oxygen_bond_angstrom": 1.367, "share_of_its_oxygens_on_Si": 0.38, "share_of_its_oxygens_on_Hf": 0.35}}, "Si_O_Si_bridges": 43, "oxygens_on_one_Si": 10, "O_O_bonds": 0}, "structure_from_the_learned_potentials": {"cell_angstrom": [10.5, 10.5, 30.0], "elements": "Si O O O O O Si Si Si O O Si O O O O Si O Si O O Si Si O O O Si O O Si O O Si Si O Si O Si O O Si Si Si O O O O O Si O O O O O O O O O Si O O O Si O Si O Si O O O Si O Hf Hf Hf O O O O O O O O O O O O Hf Hf Hf O O Hf Hf Hf O Hf Hf O Hf Hf O O O O O Hf O O O Hf Hf O Hf O O O Hf O Hf O O O O O O O O Hf O O O O O O Hf Hf Hf O Hf O O O O O O O O B B B O B O B O O B O B O B O O O B O B B O O O B O", "tags": "111000101110100101011000000101000111100011001001010100101011011010010101222211222112211111121122212121211122111121112212211112222212212122211122111111111111111111111111111111", "positions_angstrom": [[9.722, 6.338, 11.056], [9.055, 5.298, 10.001], [4.322, 9.958, 9.999], [1.648, 9.165, 5.761], [3.771, 7.743, 5.384], [7.476, 1.032, 6.024], [1.586, 2.802, 12.878], [8.667, 5.42, 8.438], [6.286, 6.177, 13.3], [0.707, 3.003, 14.189], [5.298, 4.947, 12.907], [5.131, 8.196, 6.17], [0.121, 9.547, 12.696], [7.151, 5.95, 8.318], [3.136, 3.356, 7.327], [6.668, 7.168, 12.064], [9.757, 3.975, 6.415], [8.256, 1.448, 12.024], [4.71, 3.02, 7.299], [4.631, 2.952, 11.316], [1.918, 4.444, 9.373], [0.182, 9.459, 6.377], [2.316, 7.725, 6.08], [6.136, 0.165, 8.047], [9.752, 8.157, 6.04], [8.655, 4.036, 7.604], [6.038, 0.501, 6.487], [1.996, 9.524, 10.952], [9.465, 2.635, 5.61], [1.718, 4.981, 10.867], [4.958, 1.707, 6.361], [1.26, 6.576, 5.661], [10.224, 6.617, 6.225], [3.475, 8.929, 10.903], [3.091, 3.309, 13.276], [5.787, 2.512, 10.291], [5.972, 5.688, 16.43], [5.891, 5.716, 7.329], [1.317, 1.88, 8.628], [0.708, 3.971, 7.132], [5.854, 10.176, 9.547], [4.082, 4.128, 12.268], [0.189, 0.71, 8.787], [9.818, 6.382, 7.797], [7.662, 9.636, 12.309], [0.458, 9.828, 7.953], [9.933, 0.17, 5.662], [6.226, 0.965, 10.459], [9.016, 1.282, 6.378], [1.018, 3.775, 11.708], [6.062, 6.858, 6.155], [10.441, 0.424, 10.356], [9.345, 1.273, 7.998], [4.539, 5.926, 8.22], [3.554, 7.545, 10.067], [2.402, 7.455, 7.69], [8.976, 7.774, 10.905], [9.585, 5.311, 5.487], [0.88, 10.475, 11.606], [3.178, 5.228, 11.499], [4.741, 8.423, 7.741], [4.035, 8.754, 12.42], [0.144, 9.294, 14.292], [5.104, 2.772, 8.843], [7.516, 8.352, 11.327], [5.697, 9.625, 5.664], [1.774, 3.389, 8.197], [0.829, 6.338, 10.843], [5.662, 4.224, 6.729], [5.561, 7.006, 14.478], [3.788, 7.325, 8.497], [6.751, 8.899, 10.003], [4.295, 4.534, 24.177], [7.795, 9.787, 24.195], [6.044, 1.87, 23.08], [7.795, 0.755, 22.802], [2.638, 6.933, 21.04], [0.225, 9.586, 17.571], [6.046, 8.492, 24.564], [4.296, 3.281, 22.592], [7.798, 8.536, 22.609], [8.124, 6.497, 18.476], [2.543, 1.862, 20.983], [6.042, 5.682, 24.609], [6.041, 0.436, 24.616], [9.1, 8.699, 19.79], [2.248, 4.257, 20.252], [0.748, 2.667, 20.229], [4.164, 7.97, 20.3], [7.623, 2.962, 20.212], [5.879, 2.267, 20.954], [4.295, 0.754, 22.795], [6.051, 5.296, 18.4], [0.971, 5.882, 20.458], [4.294, 9.788, 24.192], [0.794, 0.755, 22.795], [0.794, 4.536, 24.182], [7.865, 6.943, 20.426], [4.297, 8.534, 22.608], [9.501, 4.573, 17.728], [7.793, 4.534, 24.18], [1.484, 6.174, 15.526], [2.545, 0.438, 24.613], [7.151, 3.259, 10.824], [4.939, 10.473, 18.059], [7.78, 3.845, 18.195], [2.546, 7.124, 23.089], [9.541, 3.242, 24.555], [10.201, 4.548, 19.626], [9.959, 6.478, 16.697], [1.1, 0.878, 17.711], [4.027, 3.087, 20.444], [9.548, 8.495, 24.565], [6.851, 0.446, 17.492], [0.784, 7.376, 19.169], [0.636, 0.582, 19.664], [7.795, 6.01, 22.797], [9.544, 1.873, 23.084], [9.855, 3.81, 15.922], [9.546, 7.125, 23.09], [2.546, 5.683, 24.61], [2.729, 9.303, 19.875], [9.684, 6.626, 21.138], [4.895, 3.79, 18.83], [9.418, 2.268, 20.953], [2.546, 3.243, 24.547], [0.79, 3.282, 22.598], [9.546, 0.438, 24.616], [2.545, 1.871, 23.078], [7.794, 3.282, 22.595], [0.042, 1.488, 15.856], [9.544, 5.683, 24.61], [0.796, 6.007, 22.796], [6.07, 7.621, 21.005], [0.795, 8.533, 22.608], [0.796, 9.14, 20.211], [0.795, 9.789, 24.191], [6.045, 7.125, 23.088], [6.044, 3.24, 24.549], [9.266, 8.224, 17.879], [7.681, 9.202, 17.32], [0.394, 2.709, 18.195], [4.296, 6.007, 22.791], [2.545, 8.495, 24.562], [3.866, 9.312, 14.735], [1.566, 9.797, 14.871], [6.405, 0.846, 13.356], [7.016, 5.047, 20.31], [2.701, 6.595, 15.069], [0.023, 2.836, 15.336], [7.471, 0.457, 12.479], [4.771, 6.773, 18.888], [2.811, 9.832, 15.419], [2.9, 10.463, 16.641], [3.619, 8.426, 13.68], [8.59, 3.621, 12.698], [7.612, 5.443, 13.859], [0.274, 6.792, 15.636], [8.176, 1.237, 16.12], [7.978, 2.797, 11.827], [1.53, 1.268, 12.348], [6.042, 0.931, 14.576], [5.596, 1.046, 15.726], [9.509, 5.792, 12.555], [3.763, 6.227, 15.822], [3.759, 0.476, 17.736], [10.382, 7.778, 14.756], [9.302, 0.769, 15.641], [5.127, 6.309, 15.618], [2.813, 7.34, 13.908], [9.398, 10.152, 14.872], [3.022, 1.449, 18.327], [8.574, 4.942, 13.042], [7.516, 1.349, 19.03]]}, "structure_after_r2SCAN": {"cell_angstrom": [10.5, 10.5, 30.0], "elements": "Si O O O O O Si Si Si O O Si O O O O Si O Si O O Si Si O O O Si O O Si O O Si Si O Si O Si O O Si Si Si O O O O O Si O O O O O O O O O Si O O O Si O Si O Si O O O Si O Hf Hf Hf O O O O O O O O O O O O Hf Hf Hf O O Hf Hf Hf O Hf Hf O Hf Hf O O O O O Hf O O O Hf Hf O Hf O O O Hf O Hf O O O O O O O O Hf O O O O O O Hf Hf Hf O Hf O O O O O O O O B B B O B O B O O B O B O B O O O B O B B O O O B O", "tags": "111000101110100101011000000101000111100011001001010100101011011010010101222211222112211111121122212121211122111121112212211112222212212122211122111111111111111111111111111111", "positions_angstrom": [[9.63, 6.274, 11.125], [9.026, 5.266, 10.004], [4.294, 9.962, 10.01], [1.648, 9.165, 5.761], [3.771, 7.743, 5.384], [7.476, 1.032, 6.024], [1.568, 2.735, 12.897], [8.667, 5.42, 8.438], [6.073, 6.286, 13.281], [0.712, 2.878, 14.241], [5.247, 4.958, 12.885], [5.131, 8.196, 6.17], [0.091, 9.6, 12.739], [7.151, 5.95, 8.318], [3.136, 3.356, 7.327], [6.489, 7.25, 12.034], [9.757, 3.975, 6.415], [8.19, 1.49, 12.055], [4.71, 3.02, 7.299], [4.58, 2.968, 11.278], [1.875, 4.404, 9.418], [0.182, 9.459, 6.377], [2.316, 7.725, 6.08], [6.136, 0.165, 8.047], [9.752, 8.157, 6.04], [8.655, 4.036, 7.604], [6.038, 0.501, 6.487], [1.884, 9.48, 10.833], [9.465, 2.635, 5.61], [1.651, 4.938, 10.91], [4.958, 1.707, 6.361], [1.26, 6.576, 5.661], [10.224, 6.617, 6.225], [3.393, 8.947, 10.879], [3.072, 3.241, 13.264], [5.763, 2.514, 10.297], [5.551, 6.03, 16.346], [5.891, 5.716, 7.329], [1.317, 1.88, 8.628], [0.708, 3.971, 7.132], [5.832, 10.189, 9.551], [4.042, 4.103, 12.274], [0.189, 0.71, 8.787], [9.818, 6.382, 7.797], [7.65, 9.663, 12.29], [0.458, 9.828, 7.953], [9.933, 0.17, 5.662], [6.198, 0.974, 10.459], [9.016, 1.282, 6.378], [0.968, 3.727, 11.76], [6.062, 6.858, 6.155], [10.394, 0.436, 10.345], [9.345, 1.273, 7.998], [4.539, 5.926, 8.22], [3.552, 7.55, 10.069], [2.402, 7.455, 7.69], [8.893, 7.716, 10.983], [9.585, 5.311, 5.487], [0.838, 10.45, 11.567], [3.102, 5.213, 11.552], [4.741, 8.423, 7.741], [3.792, 8.859, 12.447], [-0.096, 9.542, 14.318], [5.104, 2.772, 8.843], [7.448, 8.379, 11.338], [5.697, 9.625, 5.664], [1.774, 3.389, 8.197], [0.743, 6.278, 10.94], [5.662, 4.224, 6.729], [5.129, 7.098, 14.288], [3.788, 7.325, 8.497], [6.739, 8.912, 9.98], [3.824, 5.132, 24.083], [7.324, 10.385, 24.101], [5.574, 2.468, 22.986], [7.324, 1.353, 22.709], [2.025, 7.688, 20.914], [-0.029, 9.967, 17.664], [5.576, 9.09, 24.47], [3.825, 3.879, 22.498], [7.328, 9.134, 22.516], [7.21, 7.659, 18.448], [2.124, 2.42, 20.9], [5.572, 6.28, 24.516], [5.571, 1.034, 24.522], [8.75, 9.365, 19.727], [1.852, 4.832, 20.235], [0.346, 3.184, 20.186], [3.647, 8.575, 20.139], [7.205, 3.712, 20.138], [5.504, 2.892, 20.863], [3.824, 1.352, 22.701], [5.669, 6.027, 18.324], [0.464, 6.397, 20.357], [3.823, 10.386, 24.098], [0.324, 1.353, 22.702], [0.324, 5.134, 24.088], [7.357, 7.728, 20.428], [3.826, 9.132, 22.514], [9.311, 4.81, 17.508], [7.322, 5.132, 24.086], [1.032, 6.441, 15.536], [2.074, 1.036, 24.519], [7.101, 3.288, 10.837], [4.747, 10.994, 18.076], [7.546, 4.649, 18.059], [2.076, 7.722, 22.995], [9.07, 3.84, 24.462], [9.868, 5.001, 19.446], [9.518, 6.75, 16.738], [0.886, 1.228, 17.724], [3.637, 3.659, 20.339], [9.077, 9.092, 24.472], [6.514, 1.038, 17.367], [0.245, 7.832, 19.009], [0.268, 1.103, 19.622], [7.324, 6.608, 22.703], [9.073, 2.471, 22.99], [9.634, 4.102, 15.614], [9.075, 7.723, 22.996], [2.076, 6.281, 24.516], [2.303, 9.878, 19.463], [9.21, 7.217, 21.032], [4.59, 4.455, 18.844], [8.974, 2.869, 20.849], [2.075, 3.841, 24.454], [0.319, 3.88, 22.504], [9.075, 1.036, 24.523], [2.074, 2.469, 22.984], [7.323, 3.88, 22.501], [-0.461, 1.737, 15.91], [9.074, 6.281, 24.516], [0.326, 6.605, 22.702], [5.522, 8.223, 20.926], [0.324, 9.131, 22.514], [0.41, 9.616, 20.07], [0.324, 10.387, 24.097], [5.575, 7.723, 22.994], [5.573, 3.838, 24.455], [8.913, 8.704, 17.853], [7.679, 10.005, 17.021], [0.196, 3.069, 18.081], [3.825, 6.605, 22.698], [2.074, 9.093, 24.468], [3.51, 9.571, 14.717], [1.205, 10.074, 15.113], [6.496, 0.794, 13.562], [6.712, 5.765, 20.217], [2.243, 6.837, 15.015], [-0.206, 3.024, 15.226], [7.45, 0.476, 12.608], [4.205, 7.401, 18.737], [2.534, 10.138, 15.476], [2.732, 10.848, 16.649], [3.261, 8.66, 13.689], [8.2, 3.661, 12.917], [7.429, 5.684, 13.91], [-0.162, 7.065, 15.685], [7.651, 1.718, 15.402], [7.834, 2.818, 11.913], [1.538, 1.222, 12.301], [6.518, 1.304, 14.826], [5.554, 1.5, 15.651], [9.359, 5.69, 12.605], [3.318, 6.369, 15.674], [3.557, 0.976, 17.698], [9.928, 8.139, 14.923], [8.909, 1.085, 15.346], [4.677, 6.486, 15.463], [2.332, 7.667, 13.918], [9.112, 10.465, 14.638], [2.814, 1.971, 18.244], [8.341, 4.996, 13.166], [7.161, 2.245, 18.722]]}, "run_times": ["melt and quench of 2 cells with the learned potential PET-MAD, 64 runs (174 atoms): 2,327 to 4,877 s each on 4 vCPUs (AMD EPYC, Intel Xeon).", "r²SCAN relaxation, 128 runs (174 atoms): 106 to 581 s each on 16 vCPUs (AMD EPYC, Intel Xeon).", "HSE06 single point, 4 runs (174 atoms): 406 to 969 s each on 16 vCPUs (AMD EPYC, Intel Xeon)."]}